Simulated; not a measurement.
{"formula": "PdPtS4", "space_group": "C2/m", "property": "band gap", "method": {"name": "HSE06, without phonons or spin–orbit coupling, but for the values that name the coupling", "program": "dft", "known_error": "In our tests on nine compounds of Pd, Pt or Ir without moments, none an oxide, fluoride or chloride, HSE06 missed the measured gap by 0.3 eV on average, either way."}, "notes": ["HSE06's band edges were sought on its k-mesh, at points where the ground state's bands lie at or near their edges, and where its own levels pointed to a narrower gap. So a place that symmetry doesn't fix is usually taken from those bands, and is only rough.", "The change that spin–orbit coupling makes to the gap is from HSE06 made self-consistent with it.", "Coordinates of k are in the reciprocal axes of the conventional cell."], "structure": {"cell": {"a": 11.218, "b": 3.518, "c": 6.09, "beta": 100.44}, "sites": [["Pd", "2a", 0, 0, 0], ["Pt", "2d", 0, 0.5, 0.5], ["S", "4i", 0.1134, 0, 0.372], ["S", "4i", 0.3864, 0, 0.1294]], "relaxed_in": "r²SCAN+rVV10", "starting_structure": "a calculated one from the Alexandria database"}, "values": {"band_gap_eV": 1.12, "gap_type": "indirect", "valence_top_at": "near k = (0.05, 0.03, −0.2)", "conduction_bottom_at": "near k = (0, 0.5, 0)", "least_direct_gap_eV": 1.52, "least_direct_gap_at": "near k = (0.43, 0, −0.54)", "band_gap_with_spin_orbit_eV": 1.13, "least_direct_gap_with_spin_orbit_eV": 1.53}, "ground_state": {"method": "r²SCAN+rVV10", "program": "dft", "energy_above_hull_meV_per_atom": 58, "band_gap_eV": 0.67, "band_gap_with_spin_orbit_eV": 0.68, "magnetic_order": "none"}, "run_times": {"this_property": ["HSE06 single point with band energies, 2 runs (6 atoms): 11 s (36 k-points, bands at 3 k-points) and 21 s (128 k-points, bands at 8 k-points) on 16 vCPUs (AMD EPYC).", "HSE06 single point (6 atoms, 128 k-points): 45 s on 16 vCPUs (AMD EPYC).", "HSE06+SOC single point with band energies (6 atoms, 36 k-points, bands at 3 k-points): 44 s on 16 vCPUs (AMD EPYC).", "Together these used 32 vCPU-minutes."]}}